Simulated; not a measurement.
{"formula": "La2GeSe", "space_group": "C2/c", "property": "plasma frequency and Fermi velocity", "method": {"name": "r²SCAN+rVV10", "program": "The DFT code and BoltzTraP2 26.3.1", "known_error": "In our tests on 28 metals, its plasma frequencies missed the measured ones by 13% in the median and were mostly too high, most of all in the magnets Fe and FeSn, at 1.7 and 2.6 times the measured."}, "notes": ["BoltzTraP2 interpolated the bands from 7214 irreducible k-points. The sums over the Fermi surface are at 300 K, without spin–orbit coupling. The plasma frequency is Drude's, unscreened. All electrons are taken to have one mean free path λ, which isn't calculated. Correlations that make electrons heavier are left out."], "caution": "Some of these results are doubtful; see the notes after them.", "structure": {"cell": {"a": 8.748, "b": 17.451, "c": 7.578, "beta": 125.03}, "sites": [["La", "8f", 0.2401, 0.0627, 0.2435], ["La", "8f", 0.2469, 0.1877, 0.7438], ["Ge", "4e", 0, 0.1895, 0.25], ["Ge", "4e", 0, 0.9353, 0.25], ["Se", "4e", 0, 0.4391, 0.25], ["Se", "4e", 0, 0.6858, 0.25]], "relaxed_in": "r²SCAN+rVV10", "starting_structure": "a calculated one from the Alexandria database"}, "values": {"plasma_frequency_eV": 1.16, "rms_fermi_velocity_1e5_m_per_s": 2.95, "resistivity_times_mean_free_path_1e-16_ohm_m2": 117, "lowest_plasma_frequency_eV": 1.02, "highest_plasma_frequency_eV": 1.26, "resistivity_times_mean_free_path_along_best_axis_1e-16_ohm_m2": 99.3, "resistivity_times_mean_free_path_along_worst_axis_1e-16_ohm_m2": 157}, "ground_state": {"method": "r²SCAN+rVV10", "program": "dft", "energy_above_hull_meV_per_atom": 1, "magnetic_order": "none"}, "notes_on_the_results": {"notes": ["The plasma frequency is 1.26 eV at 13° from c, 1.20 along b and 1.02 at 13° from the normal to the bc plane, with a root mean square of 1.16. On their own k-mesh, these sums have 0.18 states per eV and atom at the Fermi level.", "The resistivity times λ is 99.3 × 10⁻¹⁶ Ω m² at 15° from c, 110 along b and 157 at 15° from the normal to the bc plane, with a harmonic mean of 117.", "In this method it has few carriers, whose number rests on a slight overlap of the bands, so these figures are only rough.", "The remaining notes are on the crystal's structure and ground state.", "The ground state's bands, in r²SCAN+rVV10, touch or overlap only slightly, and that functional can close a real gap."]}, "run_times": {"this_property": ["r²SCAN+rVV10 single point with band energies, 16 runs (16 atoms, 120 k-points): from 41 s (bands at 53 k-points) to 6.7 min (bands at 1,443 k-points) on 16 vCPUs (Intel Xeon), summing to 48 min.", "BoltzTraP2, band interpolation and Boltzmann transport, 5 runs (16 atoms, 7 bands): from 3 s (53 irreducible k-points) to 38 s (2,730 irreducible k-points) on 4 vCPUs (AMD EPYC), summing to 54 s.", "BoltzTraP2, band interpolation and Boltzmann transport (16 atoms, 7 bands, 7,214 irreducible k-points): 2.8 min on 32 vCPUs (AMD EPYC).", "Together these used 14 vCPU-hours."]}}